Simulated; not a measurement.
{"formula": "Sr2AuGaP", "space_group": "P2_1/m", "property": "electric field gradients and quadrupole couplings", "method": {"name": "r²SCAN+rVV10", "program": "dft", "known_error": "These runs use's own PAW data, which differ from the ground state's."}, "notes": ["The gradients are for atoms at rest. Vzz is the tensor's principal value of largest size. A coupling is the size of eQVzz/h, for the isotope's tabulated quadrupole moment Q (Stone, IAEA, INDC(NDS)-0833, 2021). A site's number counts its element's sites in the structure's order.", "Spin–orbit coupling is left out, which can move the gradients at and beside Au. In our tests it moved some heavy elements' by next to nothing, and Bi's in Bi₂Se₃ by over half."], "caution": "Some of these results are doubtful; see the notes after them.", "structure": {"cell": {"a": 6.375, "b": 4.7, "c": 8.999, "beta": 97.86}, "sites": [["Sr", "2e", 0.1533, 0.25, 0.3497], ["Sr", "2e", 0.2482, 0.25, 0.9209], ["Au", "2e", 0.6762, 0.25, 0.379], ["Ga", "2e", 0.4781, 0.25, 0.6343], ["P", "2e", 0.7452, 0.25, 0.8551]], "relaxed_in": "r²SCAN+rVV10", "starting_structure": "a calculated one from the Alexandria database"}, "values": {"sites": {"Sr1": {"Vzz_1e21_V_per_m2": 0.79, "asymmetry": 0.16, "isotope": "87Sr", "quadrupole_coupling_size_MHz": 5.85, "highest_NQR_line_MHz": 0.973}, "Sr2": {"Vzz_1e21_V_per_m2": -1.92, "asymmetry": 0.82, "isotope": "87Sr", "quadrupole_coupling_size_MHz": 14.2, "highest_NQR_line_MHz": 2.23}, "Au": {"Vzz_1e21_V_per_m2": 48.0, "asymmetry": 0.56, "Vzz_axis": "at 71° to its shortest bond (to Ga)", "isotope": "197Au", "quadrupole_coupling_size_MHz": 635, "highest_NQR_line_MHz": 334}, "Ga": {"Vzz_1e21_V_per_m2": 4.37, "asymmetry": 0.32, "isotope": "69Ga", "quadrupole_coupling_size_MHz": 18.1, "highest_NQR_line_MHz": 9.19}, "P": {"Vzz_1e21_V_per_m2": 4.92, "asymmetry": 0.23}}}, "ground_state": {"method": "r²SCAN+rVV10", "program": "dft", "energy_above_hull_meV_per_atom": 87, "magnetic_order": "none"}, "notes_on_the_results": {"notes": ["By Löwdin's projections in the DFT code, Au's d orbitals hold 9.61 electrons, and dxy + dx²−y² − (dxz + dyz)/2 − dz² is −0.07, with z along the axis of Vzz. These counts move charge from anions to cations, so they compare only between sites with like neighbours, and to about 0.03 electron. A positive imbalance makes Vzz more positive, but uneven p orbitals, which aren't counted, often outweigh it.", "The gradient at Au is less sure than the known error says. Those of linear gold(I) were 11 to 38% too small, and those of square-planar gold(III) up to 1.9 mm/s off, most of all where the measured one is near zero.", "At Sr1, Sr2, Ga and P, a coarser mesh of k-points may change the gradient by up to a quarter, or by 0.04 × 10²¹ V/m² where it is small.", "Where the asymmetry is near 1, Vzz's sign and axis say little."]}, "run_times": {"this_property": ["r²SCAN+rVV10 single point with electric field gradients (10 atoms, 1,512 k-points): 84 s on 16 vCPUs (Intel Xeon).", "r²SCAN+rVV10 single point with electric field gradients on a coarser k-mesh as a check (10 atoms, 720 k-points): 1.9 min on 4 vCPUs (Intel Xeon).", "r²SCAN+rVV10 single point (10 atoms, 336 k-points): 24 s on 16 vCPUs (Intel Xeon).", "Together these used 36 vCPU-minutes."]}}